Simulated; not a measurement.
{"formula": "BeCN2", "space_group": "I-42d", "property": "point defect", "of": {"defect": "Al on Be's site"}, "method": {"name": "HSE06 supercell at one k-point, with the atoms held where r²SCAN left them after a search in PBEsol, and corrected for its size", "program": "VASP 6.6.1, with our DFT code for the band gap and the permittivities, and pydefect 0.10.1 for the correction", "known_error": "Twenty donors' levels were 0.13 eV from measured ones on average, but the eight deeper than 0.1 eV were 0.3 off and the worst 1.2."}, "notes": ["Charges from +1 to −3 were calculated, in a supercell of 128 atoms whose images lie 10.9 Å apart. There, at one mean-value k-point, away from Γ, VASP relaxed 19 defect structures with PBEsol, and then, with r²SCAN, the best at each charge that the defect held. A relaxation stops, often at its first step in the second functional, once it is predicted to gain under 4 meV more in the first or 8 meV in the second, and that gain is counted. One that runs out of steps may have up to 50 meV left. The size correction (after Kumagai and Oba) uses a static permittivity of 5.3 to 9.0 by axis.", "This Al has its usual valence at a charge of +1, so at −3 the last electrons may be trapped on the host's atoms beside it. Only the nearest neighbours are listed, so longer bonds may be left out.", "The remaining notes are on the crystal's structure and ground state.", "The gap in r²SCAN is typically 20 to 30% too narrow, by our tests."], "caution": "Some of these results are doubtful; see the notes after them.", "values": {"host_band_gap_eV": 5.8, "stable_charges": [1, -1, -3], "transition_levels": [{"charges": "+1/-1", "above_valence_band_eV": 3.65, "below_conduction_band_eV": 2.16}, {"charges": "-1/-3", "above_valence_band_eV": 4.97, "below_conduction_band_eV": 0.83}]}, "structure": {"cell": {"a": 7.723, "c": 5.052}, "sites": [["Be", "8d", 0.0525, 0.25, 0.125], ["C", "8d", 0.5625, 0.25, 0.125], ["N", "16e", 0.0708, 0.6977, 0.3977]], "relaxed_in": "r²SCAN", "starting_structure": "a guess, made by putting other elements into another crystal's structure, and relaxing or resizing it with learned potentials"}, "ground_state": {"method": "r²SCAN", "program": "our DFT code", "energy_above_hull_meV_per_atom": 61, "magnetic_order": "none"}, "notes_on_the_results": {"notes": ["VASP then ran HSE06 on five of the defect's structures and on the perfect cell, with the atoms held. Those are the states that were stable in r²SCAN or might become so, and the hybrid hasn't tested any other charge. The valence-band top is the perfect cell's highest level, moved by r²SCAN's step from its k-point to the true top, and the gap of 5.8 eV is HSE06's by our DFT code.", "As the Fermi level rises through the gap, the defect's charge goes from +1 to −1, then −3. (+1/−1) lies 3.65 eV above the valence-band top and 2.16 eV below the conduction-band bottom. It takes more than one electron at once (negative U), and there the charge 0 lies 0.82 eV higher. (−1/−3) lies 4.97 eV above the valence-band top and 0.83 eV below the conduction-band bottom. It takes more than one electron at once (negative U), and there the charge −2 lies 1.01 eV higher.", "Counting from the valence-band top, the study from r²SCAN's energies, in the same gap, has (+1/−1) at 3.71 eV; (−1/−3) at 4.97 eV.", "At a charge of +1, it has 4 N at 1.82 to 1.87 Å, where Be had 4 N at 1.72 to 1.78 Å. At a charge of −1, it has 5 N at 1.82 to 2.20 Å, where Be had 4 N at 1.72 to 1.78 Å, and lies 0.5 Å off the site, and 2 C atoms have moved 0.7 to 0.8 Å off their sites. At a charge of −3, it has 4 N at 1.82 to 1.89 Å, where Be had 4 N at 1.72 to 1.78 Å, and lies 0.3 Å off the site, and 4 C atoms have moved 0.7 to 0.8 Å off their sites.", "In the study in r²SCAN, the last electron at a charge of −3 is bound hardly more deeply, if at all, than one that traps itself in the perfect crystal, which gains 1.07 eV with its self-interaction avoided. So it may belong or pass to the host, and that charge may not be stable. HSE06 often makes so wide a gap too narrow, by a few tenths of an eV or, in the widest, by over 2 eV, so levels may lie further from one edge or both than is given, and one just inside the true gap may be missed.", "The remaining notes are on the crystal's structure and ground state.", "The crystal lies 61 meV per atom above another structure of this formula, one from our own calculations in space group Cmc2_1."]}, "run_times": {"this_property": ["Our DFT code, r²SCAN single point (16 atoms, 81 k-points): 6 s on 4 vCPUs (AMD EPYC).", "Our DFT code, HSE06 single point with band energies (16 atoms, 45 k-points, bands at 3 k-points): 34 s on 16 vCPUs (AMD EPYC).", "Our DFT code, r²SCAN single point with band energies (16 atoms, 6×6×6 k-mesh, bands at 4 k-points): 9 s on 4 vCPUs (AMD EPYC).", "Our DFT code, r²SCAN DFPT Γ-point phonons, permittivity and Born charges with their ground state (16 atoms, 81 k-points, further k-points of its own for the field's response): 21 s on 16 vCPUs (AMD EPYC).", "pydefect, finite-size charge corrections, 24 runs: 2 to 3 s each on 4 vCPUs, summing to 57 s.", "Its runs, timed or not, include those on the perfect crystal, and the semilocal search for the defect's structures."]}}